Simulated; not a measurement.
{"formula": "Li4CePu3S8", "space_group": "R-3m", "property": "relaxed structure and formation energy", "method": {"name": "r²SCAN", "program": "dft", "known_error": "On compounds of Pa to Cm in our tests, with or without rVV10, it missed over 50 measured formation enthalpies by 0.07 to 0.08 eV per atom and 147 volumes by 2.2% on average."}, "notes": ["A learned potential took the relaxation's first steps, and DFT finished it. No distortion of lower symmetry was looked for, except any that an order of spins or orbitals brings, so the crystal may be unstable against one.", "The values with spin–orbit coupling rest on a further run, with no atom moved and the spins started along c. All the others leave it out. With Pa to Cm we haven't tested the coupling's effect on the formation energy against measurement, and it can differ much between functionals and between programs.", "The hull is built from a list of measured and predicted phases of these elements, in the same method. Most of those were relaxed by a learned potential and then loosely by DFT, which in a few left the potential's cell as it was.", "In our tests the cohesive energies of Th to Cm missed by up to 1 eV per atom.", "The density takes Pu's mass number as 244.", "A label such as Li1 counts that element's sites, in the structure's order.", "The formation energy is relative to bcc Li, fcc Ce, distorted δ-Pu (not its usual form, antiferromagnetic in r²SCAN, unlike the real metal) and orthorhombic S₈.", "Our list of phases has no other structure of this formula, so none was compared.", "r²SCAN leaves the 4f electron of trivalent Ce at the Fermi level, which can make an insulator a metal. A partly filled 4f shell has several states in r²SCAN, and a calculation can end in one that is up to 0.1 eV per atom above the lowest.", "A partly filled 5f shell has several states in r²SCAN, and a calculation can end in one that is up to 0.1 eV per atom above the lowest, with another gap and another ranking of the magnetic orders.", "The moments on plutonium are the spins alone, without the orbital moment, which opposes the spin and is usually as large or larger. The real moments on plutonium, and their order, may be quite different, or they may vanish. With five 5f electrons plutonium's real moment is about 1 μB at most, and with six it is zero, so a larger spin here doesn't mean a larger real moment.", "Plutonium has no stable isotope, so this crystal is radioactive.", "r²SCAN can choose the wrong magnetic order, or give one to a crystal that really has none.", "The moment on Ce is the spin alone, without the orbital moment, which opposes the spin and is usually larger."], "structure": {"cell": {"a": 8.08, "c": 18.485}, "sites": [["Li", "3a", 0, 0, 0], ["Li", "9e", 0.5, 0, 0], ["Ce", "3b", 0, 0, 0.5], ["Pu", "9d", 0.5, 0, 0.5], ["S", "6c", 0, 0, 0.2498], ["S", "18h", 0.1652, 0.8348, 0.082]], "relaxed_in": "r²SCAN", "before_relaxation": {"source": "a calculated one from the Alexandria database", "left_out_as_compressed": true, "compared_with": "the relaxed cell, which is over 3% larger"}}, "values": {"formation_energy_eV_per_atom": -1.947, "energy_above_hull_meV_per_atom": 16, "cohesive_energy_eV_per_atom": 4.67, "band_gap_eV": 0.35, "density_g_per_cm3": 5.51, "volume_Å3_per_atom": 21.77, "magnetic_order": "antiferromagnetic", "kind_of_order_is_decided_in_this_method": true, "net_moment_μB_per_formula_unit": 0.0, "formation_energy_with_spin_orbit_eV_per_atom": -1.933, "band_gap_with_spin_orbit_eV": 0.39, "dimensions_of_bonding": 3, "is_polar": false, "nearest_neighbours_Å": {"Li–S": 2.76, "Pu–S": 2.79, "Ce–S": 2.83}, "neighbours": {"Li1": "6 S at 2.76 Å [LiS₆ octahedron]", "Li2": "6 S (4 at 2.79 and 2 at 2.80 Å) [LiS₆ octahedron, angles 86 to 94°]", "Ce": "6 S at 2.83 Å [CeS₆ octahedron]", "Pu": "6 S (2 at 2.79 and 4 at 2.80 Å) [PuS₆ octahedron]", "S1": "3 Pu at 2.79 Å and 3 Li at 2.80 Å", "S2": "3 Li (1 at 2.76 and 2 at 2.79 Å), 2 Pu at 2.80 Å and 1 Ce at 2.83 Å"}, "shortest_distances_of_other_pairs_Å": {"Li–Ce": 3.86, "Li–Pu": 3.86}, "lowest_mixture_of_other_formulas": [{"formula": "Pu2S3", "space_group": "Pnma", "share_of_atoms": 0.469, "formation_energy_eV_per_atom": -2.167, "structure_is_by_analogy": true}, {"formula": "Li2S", "space_group": "Fm-3m", "share_of_atoms": 0.281, "formation_energy_eV_per_atom": -1.511, "structure_is_from": "the Materials Project"}, {"formula": "LiCeS2", "space_group": "Pnma", "share_of_atoms": 0.25, "formation_energy_eV_per_atom": -2.09, "structure_is_by_analogy": true}], "energy_above_that_mixture_meV_per_atom": 16}, "notes_on_the_results": {"notes": ["Through its 6 S, Li1 shares edges with 6 Li and 6 Pu, and corners with 6 Ce. Through its 6 S, Li2 shares edges with 6 Li, 2 Ce and 4 Pu, and corners with 6 Pu. Through its 6 S, Ce shares edges with 6 Li and 6 Pu, and corners with 6 Li. Through its 6 S, Pu shares edges with 6 Li, 2 Ce and 4 Pu, and corners with 6 Li.", "Whether the band gap is direct is left open, since the calculated cell, of 32 atoms, is nearly 8 copies of a smaller one, whose bands it folds together. r²SCAN puts the filled 5f levels of plutonium too high and the empty ones too low, so the real gap may be much wider than r²SCAN's.", "Spin–orbit coupling changes the gap by at most a third, and on average narrows the direct gaps by under a third of the least one, so the bands are taken not to be inverted by it."]}, "run_times": {"relaxation_and_ground_state": ["The learned potential PET-OMat, first guess at the structure, which DFT may not use (16 atoms): 8 s on 4 vCPUs (AMD EPYC).", "r²SCAN single point, 3 runs (16 atoms, spin-polarised): from 2.0 min (3×3×3 k-mesh) to 8.0 min (98 k-points, light settings) on 4 vCPUs (Intel Xeon), summing to 15 min.", "r²SCAN single point, 9 runs (spin-polarised): from 24 s (32 atoms, 49 k-points, light settings) to 4.2 min (32 atoms, 64 k-points, light settings) on 16 vCPUs, summing to 15 min.", "r²SCAN relaxation, 5 runs (spin-polarised): from 44 s (16 atoms, 4×4×4 k-mesh, 4 steps) to 5.9 min (16 atoms, 676 k-points, 4 steps) on 16 vCPUs, summing to 12 min.", "r²SCAN single point with band energies, 3 runs (32 atoms, spin-polarised): from 2.3 min (25 k-points, bands at 8 k-points) to 5.7 min (64 k-points, bands at 39 k-points) on 16 vCPUs (Intel Xeon), summing to 12 min.", "r²SCAN+SOC single point with band energies, 2 runs (32 atoms, 25 k-points): 23 min (with a search for the band edges over many further k-points) and 52 min (bands at 8 k-points) on 16 vCPUs.", "Together these used 32 vCPU-hours."]}}